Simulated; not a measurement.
{"formula": "Ag2GeTe3", "space_group": "Imm2", "property": "orbital make-up of the electronic states", "method": {"name": "r²SCAN+rVV10, with Löwdin's projections of the states", "program": "our DFT code", "known_error": "In our tests on 61 crystals, our DFT code and VASP agreed within 0.05 eV on a centre and 1 point on a share nine times in ten, but another choice of orbitals often changes a share by 10 to 60% of itself, and typically moves a centre by 0.1 eV, or by 0.3 for an early metal's d and 0.7 for a metal's p."}, "notes": ["Our DFT code projects the states on free atoms' orbitals, made orthogonal by Löwdin's method, and our own script averages over energy, so counts and shares are approximate.", "A shell's centre is the mean energy of the middle 80% of its filled states, over all its element's atoms, and its marks are the means around their 10% and 90% points. Its count includes its share of the bonds, so a formally empty shell has one too.", "Energies are from the Fermi level, and states are counted down to −12 eV, or −17 for Ge 4s, Ge 4p, Te 5s and Te 5p. A shell may have gaps between its marks, so its centre is a mean and needn't be a level. Weight in a distant band can pull a mark far out, and the centre too.", "Densities of states are of both spins, and are converged to about 5%, except beside narrow peaks and in dips. Those at the Fermi level are averaged over about 0.1 eV, so beside a steep edge they take in its tail.", "The rest of the states lies in shells that aren't named, such as most elements' outer s, or in no orbital, as between the atoms. Most metals' empty p shells aren't projected on, so their neighbours' counts and shares take in part of that weight.", "These states are calculated without spin–orbit coupling, which would split Te 5p.", "The remaining notes are on the crystal's structure and ground state.", "r²SCAN+rVV10 puts Cu's and Ag's filled d levels too high, so such a compound's gap is typically 0.6 to 1.1 eV too narrow, and can close."], "caution": "The crystal's structure or ground state is in some doubt; see the notes after the results.", "structure": {"cell": {"a": 4.441, "b": 13.141, "c": 6.329}, "sites": [["Ag", "4d", 0, 0.3372, 0], ["Ge", "2a", 0, 0, 0.0272], ["Te", "2b", 0, 0.5, 0.2775], ["Te", "4d", 0, 0.1644, 0.2483]], "relaxed_in": "r²SCAN+rVV10", "starting_structure": "a calculated one, made by putting other elements into a structure from the Materials Project or the Crystallography Open Database and relaxing it with the learned potential PET-OMat"}, "values": {"filled_shells": {"Ag 4d": {"electrons_per_atom": 9.9, "centre_eV": -4.19, "lower_mark_eV": -4.9, "upper_mark_eV": -2.5}, "Ge 4s": {"electrons_per_atom": 1.5, "centre_eV": -9.47, "lower_mark_eV": -12.8, "upper_mark_eV": -5.4}, "Ge 4p": {"electrons_per_atom": 2.4, "centre_eV": null, "lower_mark_eV": null, "upper_mark_eV": -1.9}, "Te 5s": {"electrons_per_atom": 1.8, "centre_eV": -11.46, "lower_mark_eV": -12.7, "upper_mark_eV": -6.5}, "Te 5p": {"electrons_per_atom": 4.4, "centre_eV": -2.9, "lower_mark_eV": -5.5, "upper_mark_eV": -0.7}}, "states_at_the_fermi_level_per_eV_per_atom": 0.17, "mean_states_per_eV_per_atom_in_ranges_from_the_fermi_level": {"−1.5 to 0 eV": 0.55, "−0.3 to 0 eV": 0.25, "0 to 0.3 eV": 0.16, "0 to 1.5 eV": 0.22}, "shares_at_the_fermi_level_percent": {"Te 5p": 66, "Ag 4d": 13, "Ge 4p": 9, "Ge 4s": 5, "Te 5s": 2, "the rest": 4}, "states_at_the_fermi_level_per_eV_per_atom_of_its_element": {"Ag 4d": 0.066, "Ge 4s": 0.056, "Ge 4p": 0.095, "Te 5s": 0.007, "Te 5p": 0.23}}, "ground_state": {"method": "r²SCAN+rVV10", "program": "our DFT code", "energy_above_hull_meV_per_atom": 21, "magnetic_order": "none"}, "notes_on_the_results": {"notes": ["Part of Ge 4p lies far down, among the s bands, which pull its lower mark down to −11.6 eV, and can pull its centre too, which comes out at −4.74 eV, so neither is given as a value.", "Within 1.5 eV of the Fermi level the density of states, per eV and atom and averaged over about 0.1 eV, is highest (0.82) at −0.90 eV. It stays above half of that from −2.33 to −0.38 eV, which reaches beyond those 1.5 eV. Within 1.5 eV of the Fermi level it is lowest (0.006) at the upper end of that range.", "The remaining notes are on the crystal's structure and ground state.", "Another structure of this formula, one from our own calculations in space group Cc, lies 8 meV per atom below the crystal."]}, "run_times": {"this_property": ["Our DFT code, r²SCAN+rVV10 single point with density of states (6 atoms, 9×9×9 k-mesh, 16×16×16 k-mesh for the density of states): 60 s on 16 vCPUs (AMD EPYC)."]}}